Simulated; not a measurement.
{"title": "On bare CuO(111), TiF₄ converts the oxide: one Cu atom leaves with F ligands, and the rest of the reagent stays", "sort": "conversion", "process": "A model of a step in thermal atomic layer etching. Materials and reagents are varied systematically, so this pair needn't be a known or workable etch.", "surface": "bare CuO(111). The reacting atom is one of the top Cu atoms, chosen for its low coordination. It starts with 3 O as neighbours.", "notation": "Each energy is that of its equation's right side less the left, so it's negative where energy is released. What isn't in square brackets is a gas.", "series": [{"series": "On oxides, TiF₄ converts the oxide: a metal atom leaves with F ligands, and the rest of the reagent stays", "what_changes": "the surface", "here": "bare CuO(111)"}, {"series": "On bare CuO(111), a reagent converts the oxide: one Cu atom leaves with F ligands, and the rest of the reagent stays", "what_changes": "the reagent", "here": "TiF₄"}], "method": {"slab": "The slab was cut from the crystal, at r²SCAN+rVV10's lattice, as a stoichiometric and nonpolar one whose ending the learned potential PET-MAD chose. Both its sides were relaxed in r²SCAN+rVV10 before its lowest atoms were held. Its ions start in high spin, in an antiferromagnetic order. The searches for lower electronic states keep that order, and no Hubbard U is used. For this record DFT relaxed all but the 32 held atoms of the slab's 128 (Cu₆₄O₆₄), in a periodic cell of 11.49 by 12.90 Å at 111° (1.39 nm²) that is 27.5 Å high.", "dft": "Plane-wave PAW DFT in our DFT code, with a cutoff of 570 eV (around which the plane waves fade out), a 2×2 mesh of k-points shifted from Γ by 0.5 and 0.5 of a step, Gaussian smearing of 0.02 eV and a dipole correction. Each gas is one molecule in a box, at the same cutoff. Structures were converged on r²SCAN+rVV10's own forces, to 0.03 eV/Å unless a doubt says otherwise, by our optimiser, in which a learned potential only chooses the next point. Each energy is then a single point with a search for lower electronic states, magnetic ones included. The values in HSE06-D3(BJ), rev-vdW-DF2 and RPBE are such single points on r²SCAN+rVV10's structures, and not those methods' own minima or saddles. RPBE has no dispersion term, so can put a state that dispersion binds, as it does a large adsorbed molecule, far too high.", "search": "Each changed surface was searched with the potential PET-MAD-S 1.6, learned from r²SCAN without spin, with D3(BJ) added, in 432 relaxations from random starts, short hot dynamics, ligands placed anew and hops of anions. The lowest forms were then annealed and ranked again by a second learned potential, for further starts. Only forms in which every ligand is whole and bonded to some metal atom or the new centre, and no other metal atom has moved by over 1.6 Å, were counted. Those counts include a deeper search, from new starts and with more moves of anions, for the surface with 1 Ti in place of its Cu atom, and 2 F adsorbed. Molecules' shapes and spins were searched with the learned potential OrbMol-v2. DFT relaxed the lowest one or few of each, and its own lowest is given. A lower form may exist."}, "known_errors": ["This sort of step hasn't been checked against measurements on surfaces.", "A search with twice the effort and another seed led DFT to a form of one of the changed surfaces over 0.1 eV lower in 11 of 46 repeated cases (by up to 1.33 eV). Those repeats were made without any deeper search. On halides, slabs with 1.5 to 2.1 times the atoms changed 12 cases' energies by 0.076 eV on average (2.1% of their mean size), and by at most 0.22. VASP, on the same structures and where it found the same total moments, changed 26 cases' energies by 0.035 eV on average (1.3% of their mean size), and by at most 0.18. A finer k-mesh changed 24 cases' energies by 0.007 eV on average (0.2% of their mean size), and by at most 0.08.", "With two or more ligands on the atom, one search alone can miss a far lower form. ", "Molecules and crystals passed our check of the changes between like cases, against measured or tabulated enthalpies, which include the vibrations that these energies lack. r²SCAN+rVV10's mean errors, with their shares of the enthalpies' mean size, were 0.17 eV (5%) for 19 sublimations of halides, 0.10 eV (9%) for 13 gaseous dimers and adducts, 0.31 eV (33%) for 9 gas reactions that each exchange two to four F for Cl (half of it from InF₃ alone) and 0.33 eV (35%) for 4 reactions that form gaseous acetylacetonates. In the first two groups its values mostly lie above the enthalpies. On r²SCAN+rVV10's structures the four shares were 4, 8, 50 and 52% in HSE06-D3(BJ); 11, 10, 39 and 46% in rev-vdW-DF2; 43, 42, 41 and 53% in RPBE; 4, 5, 35 and 24% in ωB97M-V.", "Energies are electronic ones, extrapolated to no smearing, with no zero-point, thermal or entropy terms and no spin–orbit coupling. They hold for this slab and coverage, and the slab's size wasn't varied for this case.", "These are differences between minima. No barrier was calculated, nor any decomposition of the ligands, and each gas is the one written molecule, though some would condense or form larger ones.", "A conversion counts from the free reagent and the bare surface, so it includes the binding of all that stays. The merely adsorbed reagent may lie far lower, so a negative value doesn't show that the oxide is etched."], "doubts": ["r²SCAN+rVV10 makes CuO's cell 10% shorter along a and 14% longer along b than measured (Crystallography Open Database, 7212242), and the slab has that lattice."], "values": [{"quantity": "energy of the conversion", "definition": "[the starting surface] + TiF₄ → [the surface with 1 Ti in place of its Cu atom, and 2 F adsorbed] + CuF₂", "eV": {"r²SCAN+rVV10": 1.38, "HSE06-D3(BJ)": 0.95, "rev-vdW-DF2": 2.1, "RPBE": 2.3}, "agreement": "The 3 methods with dispersion agree on the sign, and span 1.15 eV, or 83% of r²SCAN+rVV10's value. RPBE, without dispersion, has the same sign as r²SCAN+rVV10."}], "notes": ["In RPBE and rev-vdW-DF2 a slab has next to no gap where r²SCAN+rVV10 gives it one, so those values are less sure.", "rev-vdW-DF2's values are less sure, since the program warned of the starting surface, the surface with 1 Ti in place of its Cu atom, and 2 F adsorbed and CuF₂ (changed order, unconfirmed state, lower energy magnetic state, fractionally occupied shell).", "In rev-vdW-DF2 the atoms' moments differ much from r²SCAN+rVV10's in the starting surface and the surface with 1 Ti in place of its Cu atom, and 2 F adsorbed.", "RPBE's values are less sure, since the program warned of the starting surface, the surface with 1 Ti in place of its Cu atom, and 2 F adsorbed and CuF₂ (changed order, lower energy magnetic state, unconfirmed state, unfinished search, changed orbitals).", "In RPBE the atoms' moments differ much from r²SCAN+rVV10's in the starting surface and the surface with 1 Ti in place of its Cu atom, and 2 F adsorbed."], "states": {"about": "All of these are r²SCAN+rVV10's, unless a key names another method. An atom's number is its place in the cell, and a bonded neighbour is any atom within about 1.3 times the sum of the covalent radii. Atoms' moments are Hirshfeld's. A slab's gap and edges are those of the whole thin slab at its k-points, surface states and underside included, so they aren't the material's own. Those points omit Γ, so they can overstate even the slab's gap, and serve only to compare states. Where a molecule has no bound empty level, its LUMO is a state of its box. The dipole is the whole cell's, and is positive where its positive end is on top. Numbers differ from state to state. Positions are those of the reacting atom, its ligands and their bonded neighbours, or of the atoms around a vacancy, with the vacuum along +z.", "each": [{"state": "the starting surface", "formula": "Cu₆₄O₆₄", "bonded_neighbours_Å": {"Cu60": "O120 1.81, O112 1.90, O100 1.93"}, "bonds_that_tie_it_to_the_surface_Å": {"Cu60": [1.81, 1.9, 1.93]}, "bader_charges_e": {"Cu60": 0.99}, "moments_muB": {"cell": 0.0, "Cu60": 0.51, "sizes on the other Cu": "0.51 to 0.57"}, "gap_eV": {"r²SCAN+rVV10": 0.4, "HSE06-D3(BJ)": 2.13}, "band_edges_from_the_vacuum_eV": {"r²SCAN+rVV10": {"highest_filled": -5.41, "lowest_empty": -5.01}, "HSE06-D3(BJ)": {"highest_filled": -6.24, "lowest_empty": -4.11}}, "dipole_e_Å": 0.0, "positions_Å": "Cu60 -0.82 9.62 13.59; O100 -0.86 9.41 11.67; O112 -0.52 11.47 13.26; O120 -1.07 7.91 14.11"}, {"state": "TiF₄", "formula": "TiF₄", "bonded_neighbours_Å": {"Ti1": "F4 1.75, F5 1.75, F3 1.75, F2 1.75"}, "bader_charges_e": {"Ti1": 2.42, "F5": -0.61}}, {"state": "the surface with 1 Ti in place of its Cu atom, and 2 F adsorbed", "formula": "Cu₆₃TiO₆₄F₂", "other_starts_relaxed_by_dft_lie_higher_by_eV": [0.0, 0.22, 0.53], "bonded_neighbours_Å": {"Ti128": "O119 1.81, O99 2.00, O111 2.02, F130 1.84, F129 1.84"}, "bonds_that_tie_it_to_the_surface_Å": {"Ti128": [1.81, 2.0, 2.02]}, "ligands'_bonds_to_metal_atoms_Å": ["F: F129–Cu45 2.12, F129–Ti128 1.84", "F: F130–Cu61 2.11, F130–Ti128 1.84"], "bader_charges_e": {"Ti128": 2.32, "F129": -0.68, "F130": -0.68, "sum over the ligands": -1.35}, "moments_muB": {"cell": -1.0, "Ti128": -0.04, "sizes on the other Cu": "0.50 to 0.57"}, "gap_eV": {"r²SCAN+rVV10": 0.4, "HSE06-D3(BJ)": 2.08}, "band_edges_from_the_vacuum_eV": {"r²SCAN+rVV10": {"highest_filled": -5.63, "lowest_empty": -5.23}, "HSE06-D3(BJ)": {"highest_filled": -6.48, "lowest_empty": -4.4}}, "dipole_e_Å": -0.17, "positions_Å": "Cu45 -3.72 9.67 13.58; Cu61 2.09 9.63 13.59; O99 -0.80 9.41 12.01; O111 -0.62 11.54 13.27; O119 -1.03 7.88 14.13; Ti128 -0.80 9.66 13.99; F129 -2.25 10.09 15.04; F130 0.64 9.99 15.09"}, {"state": "CuF₂", "formula": "CuF₂", "bonded_neighbours_Å": {"Cu1": "F3 1.70, F2 1.70"}, "bader_charges_e": {"Cu1": 1.2, "F2": -0.6, "F3": -0.6}, "moments_muB": {"molecule": 1.0, "Cu1": 0.65, "F2": 0.18, "F3": 0.18}, "homo_lumo_gap_eV": {"r²SCAN+rVV10": 0.78, "HSE06-D3(BJ)": 3.47}, "positions_Å": "Cu1 8.00 8.00 8.00; F2 7.41 7.52 6.48; F3 8.61 8.49 9.51"}]}, "run_times": ["r²SCAN+rVV10 relaxation in our DFT code, with the learned potential PET-MAD choosing the steps, 7 runs (128 to 130 atoms): 198 to 3,440 s each on 32 vCPUs (AMD EPYC, Intel Xeon, Intel Xeon 6975P-C).", "r²SCAN+rVV10 single point in our DFT code, with a search for lower electronic states, 6 runs (128 to 130 atoms): 433 to 3,039 s each on 32 vCPUs (AMD EPYC, Intel Xeon, Intel Xeon 6975P-C).", "search for low forms with the learned potential PET-MAD and D3(BJ), 4 runs (129 to 130 atoms): 1,378 to 3,484 s each on 16 vCPUs (AMD EPYC, Intel Xeon).", "search for low forms with the learned potential PET-MAD and D3(BJ) (128 atoms): 2,122 s on 32 vCPUs (AMD EPYC).", "rev-vdW-DF2 single point in our DFT code, with a search for lower electronic states, 2 runs (128 to 130 atoms): 1,757 to 4,973 s each on 32 vCPUs (AMD EPYC, AMD EPYC 9755).", "RPBE single point in our DFT code, with a search for lower electronic states, 2 runs (128 to 130 atoms): 2,203 to 2,890 s each on 32 vCPUs (AMD EPYC).", "HSE06-D3(BJ) single point in our DFT code, with a search for lower electronic states, 2 runs (128 to 130 atoms): 51 to 54 s each on one H100.", "search for a molecule's low forms with the learned potential OrbMol-v2, 2 runs (3 to 5 atoms): 13 to 19 s each on 8 vCPUs (AMD EPYC, Intel Xeon).", "r²SCAN+rVV10 relaxation of a molecule in our DFT code, with the learned potential OrbMol-v2 choosing the steps, 2 runs (3 to 5 atoms): 35 to 434 s each on 16 vCPUs (AMD EPYC).", "r²SCAN+rVV10 single point of a molecule in our DFT code, with a search for lower electronic states, 2 runs (3 to 5 atoms): 60 to 228 s each on 8 vCPUs (AMD EPYC).", "rev-vdW-DF2 single point of a molecule in our DFT code, with a search for lower electronic states, 2 runs (3 to 5 atoms): 32 to 203 s each on 8 vCPUs (AMD EPYC).", "RPBE single point of a molecule in our DFT code, with a search for lower electronic states, 2 runs (3 to 5 atoms): 19 to 117 s each on 8 vCPUs (AMD EPYC).", "HSE06-D3(BJ) single point of a molecule in our DFT code, with a search for lower electronic states, 2 runs (3 to 5 atoms): 11 to 17 s each on one H200.", "ωB97M-V single point of a molecule in our DFT code, with a search for lower electronic states, 2 runs (3 to 5 atoms): 10 to 20 s each on one H200.", "anneals by molecular dynamics, and relaxations with a learned potential, and not DFT (130 atoms): 55 s on one shared H100."]}